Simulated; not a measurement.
{"formula": "BaLaMgTaO6", "space_group": "F-43m", "property": "dielectric response", "method": {"name": "r²SCAN perturbation theory, at 0 K", "program": "dft"}, "notes": ["The indices and the reflectance, at normal incidence, hold well below the gap and above the vibrations, and the polarisability is by Clausius and Mossotti's relation.", "Tensors have x along a and y in the plane of a and b, and a Born tensor is that of the atom at its site's listed position, with a row for each direction of the field.", "The listed frequencies are harmonic, at Γ and transverse, with each degenerate set given once, and a negative one is imaginary. Stability away from Γ wasn't calculated.", "The values leave out spin–orbit coupling.", "The remaining notes are on the crystal's structure and ground state.", "In a wide-gap oxide of Ti, V, Nb, Ta, Mo or W, the gap in r²SCAN is typically 0 to 15% below the measured edge of absorption, by our tests."], "structure": {"cell": {"a": 8.049}, "sites": [["Ba", "4a", 0, 0, 0], ["La", "4b", 0.5, 0.5, 0.5], ["Mg", "4c", 0.25, 0.25, 0.25], ["Ta", "4d", 0.75, 0.75, 0.75], ["O", "24g", 0.5044, 0.25, 0.25]], "relaxed_in": "r²SCAN", "starting_structure": "a calculated one from the Materials Project"}, "values": {"static_permittivity": null, "electronic_permittivity": 4.5, "ionic_permittivity": null, "refractive_index": 2.12, "principal_refractive_indices": [2.122, 2.122, 2.122], "birefringence": 0.0, "reflectance_below_the_gap": 0.129, "electronic_polarisability_Å3_per_formula_unit": 16.8, "static_permittivity_tensor": null, "electronic_permittivity_tensor": [[4.5, 0, 0], [0, 4.5, 0], [0, 0, 4.5]], "born_charges_e": [{"site": "Ba", "mean": 2.75}, {"site": "La", "mean": 4.51}, {"site": "Mg", "mean": 2.49}, {"site": "Ta", "mean": 5.8}, {"site": "O", "mean": -2.59, "tensor": [[-3.37, 0, 0], [0, -2.2, -0.17], [0, -0.17, -2.2]]}], "infrared_active_frequencies_cm-1": [-85, 142, 257, 377, 414, 618], "permittivity_that_each_adds": null, "other_optical_frequencies_cm-1": [-197, 245, 603, 823], "highest_polar_longitudinal_frequency_cm-1": 715}, "ground_state": {"method": "r²SCAN", "program": "dft", "energy_above_hull_meV_per_atom": 58, "magnetic_order": "none"}, "notes_on_the_results": {"notes": ["The static permittivity is too unsure to count as a result. A vibration at Γ is imaginary, at 197i cm⁻¹, so in r²SCAN the crystal would distort, unless zero-point motion or heat holds it. The ions' response holds only at a minimum. Moving the atoms along the vibration at 197i cm⁻¹ would lower the space group to I-4, R3 or Cm, or further, depending on how its components are combined. From the electrons and the real vibrations alone, the static permittivity would be 15.5. That leaves out a polar vibration that came out imaginary or at zero, so a real crystal's value may be far higher for a field along that vibration's dipole.", "The lowest optical vibration's kinetic energy is 100% O, and the highest one's 100% O."], "on_the_method": {"known_error": "In our tests against measurements, in r²SCAN, electronic permittivities under 5, in transition metals' compounds, were typically 10% off (4 crystals)."}}, "run_times": {"this_property": ["r²SCAN DFPT Γ-point phonons, permittivity and Born charges with their ground state (10 atoms, 4×4×4 k-mesh, further k-points of its own for the field's response): 50 s on 4 vCPUs (Intel Xeon)."]}}